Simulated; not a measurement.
{"formula": "Zr3Ta2Ge3", "space_group": "P6_3/mcm", "property": "orbital make-up of the electronic states", "method": {"name": "r²SCAN, with Löwdin's projections of the states", "program": "our DFT code", "known_error": "In our tests on 61 crystals, our DFT code and VASP agreed within 0.05 eV on a centre and 1 point on a share nine times in ten, but another choice of orbitals often changes a share by 10 to 60% of itself, and typically moves a centre by 0.1 eV, or by 0.3 for an early metal's d and 0.7 for a metal's p."}, "notes": ["Our DFT code projects the states on free atoms' orbitals, made orthogonal by Löwdin's method, and our own script averages over energy, so counts and shares are approximate.", "A shell's centre is the mean energy of the middle 80% of its filled states, over all its element's atoms, and its marks are the means around their 10% and 90% points. Its count includes its share of the bonds, so a formally empty shell has one too.", "Energies are from the Fermi level, and states are counted down to −17 eV. A shell may have gaps between its marks, so its centre is a mean and needn't be a level. Weight in a distant band can pull a mark far out, and the centre too.", "Densities of states are of both spins, and are converged to about 5%, except beside narrow peaks and in dips. Those at the Fermi level are averaged over about 0.1 eV, so beside a steep edge they take in its tail.", "The rest of the states lies in shells that aren't named, such as most elements' outer s, or in no orbital, as between the atoms. Most metals' empty p shells aren't projected on, so their neighbours' counts and shares take in part of that weight.", "These states are calculated without spin–orbit coupling, which would split Ta 5d."], "structure": {"cell": {"a": 7.924, "c": 5.437}, "sites": [["Zr", "6g", 0.2568, 0, 0.25], ["Ta", "4d", "1/3", "2/3", 0], ["Ge", "6g", 0.6089, 0, 0.25]], "relaxed_in": "r²SCAN", "starting_structure": "a calculated one from the Alexandria database"}, "values": {"filled_shells": {"Zr 4d": {"electrons_per_atom": 3.1, "centre_eV": -2.27, "lower_mark_eV": -6.1, "upper_mark_eV": -0.7}, "Ta 5d": {"electrons_per_atom": 4.1, "centre_eV": -2.52, "lower_mark_eV": -6.1, "upper_mark_eV": -0.7}, "Ge 4s": {"electrons_per_atom": 1.3, "centre_eV": -9.58, "lower_mark_eV": -10.7, "upper_mark_eV": -6.6}, "Ge 4p": {"electrons_per_atom": 3.0, "centre_eV": -3.52, "lower_mark_eV": -5.7, "upper_mark_eV": -1.8}}, "states_at_the_fermi_level_per_eV_per_atom": 0.54, "mean_states_per_eV_per_atom_in_ranges_from_the_fermi_level": {"−1.5 to 0 eV": 0.52, "−0.3 to 0 eV": 0.4, "0 to 0.3 eV": 0.66, "0 to 1.5 eV": 0.6}, "shares_at_the_fermi_level_percent": {"Zr 4d": 53, "Ta 5d": 36, "Ge 4p": 4, "Ge 4s": 1, "the rest": 6}, "states_at_the_fermi_level_per_eV_per_atom_of_its_element": {"Zr 4d": 0.76, "Ta 5d": 0.77, "Ge 4s": 0.015, "Ge 4p": 0.06}}, "ground_state": {"method": "r²SCAN", "program": "our DFT code", "energy_above_hull_meV_per_atom": 33, "magnetic_order": "none"}, "notes_on_the_results": {"notes": ["Within 1.5 eV of the Fermi level the density of states, per eV and atom and averaged over about 0.1 eV, is highest (1.17) at −1.40 eV. It stays above half of that from −2.78 to −1.12 eV, which reaches beyond those 1.5 eV. Within 1.5 eV of the Fermi level it is lowest (0.30) at −0.60 eV."]}, "run_times": {"this_property": ["Our DFT code, r²SCAN single point with density of states (16 atoms, 175 k-points, 1,200-point k-mesh for the density of states): 27 s on 16 vCPUs (AMD EPYC)."]}}